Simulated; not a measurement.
{"formula": "Ag2AsPSe4", "space_group": "P1", "property": "large polarons", "method": {"name": "r²SCAN+rVV10, by Fröhlich's model and Feynman's solution of it, from the band masses, the Born charges and the vibrations at Γ, with the response to a field in r²SCAN", "program": "dft", "known_error": "In our tests on six simple semiconductors and halides, the electrons' coupling lay within 20% of the value that follows from measurements in five (listed by Devreese, arXiv:cond-mat/0004497) and was half of it in CuCl (whose measured phonon we took from memory), and holes, edges of d or f bands and compounds of Pb, Bi or Po weren't tested."}, "notes": ["Spin–orbit coupling is left out. Where an edge is made of the levels of As or Se, other than s levels, it can change that carrier's mass severalfold, and the other values change with the mass.", "Masses are in electron masses, at the polar phonons' energy from each band edge, and α is the Fröhlich coupling. The model leaves out short-range forces, which can trap a carrier whatever its α.", "Here k is in the reciprocal vectors of the cell that is given.", "The remaining notes are on the crystal's structure and ground state.", "r²SCAN+rVV10 puts Cu's and Ag's filled d levels too high, so such a compound's gap is typically 0.6 to 1.1 eV too narrow, and can close."], "structure": {"cell": {"a": 5.795, "b": 5.79, "c": 6.183, "alpha": 90.95, "beta": 91.35, "gamma": 99.41}, "sites": [["Ag", "1a", 0, 0, 0], ["Ag", "1a", -0.0169, 1.0108, 0.4965], ["As", "1a", 0.3582, 0.618, 0.8109], ["P", "1a", 0.5884, 0.3524, 0.3123], ["Se", "1a", 0.2408, 0.4038, 0.1378], ["Se", "1a", 0.3958, 0.2453, 0.6279], ["Se", "1a", 0.6195, 0.9776, 0.2375], ["Se", "1a", 0.9596, 0.6384, 0.7433]], "relaxed_in": "r²SCAN+rVV10", "starting_structure": "a calculated one from the Alexandria database"}, "values": {"electron_frohlich_coupling": 0.401, "electron_polaron_binding_meV": 7.8, "electron_polaron_mass_m_e": 0.5, "hole_frohlich_coupling": null, "hole_polaron_binding_meV": null, "hole_polaron_mass_m_e": null, "mean_longitudinal_polar_phonon_meV": 20}, "ground_state": {"method": "r²SCAN+rVV10", "program": "dft", "energy_above_hull_meV_per_atom": 87, "magnetic_order": "none"}, "notes_on_the_results": {"notes": ["ε∞ is 8.11 and ε₀ is 9.75, and 1/ε∞ − 1/ε₀, as a mean over directions, is 0.0203. The longitudinal polar modes that screen most lie between 10 and 42 meV. One mean stands for them only roughly.", "Electrons, at a point near k = (−0.52, 0.23, 0.32): the conductivity mass is 0.46, and α uses ⟨√m⟩² = 0.50. Summed over the polar modes, α is 0.40, and with a mean phonon of 19 meV the length √(ħ/2mω) is 19.8 Å. The polaron is bound by 7.8 meV, and its mass is 0.50. By direction and band, the masses run from about 0.31 to 1.2 or more, so one mass stands for them only roughly. Another valley at a point near k = (0.02, 0.03, −0.22), 0.06 eV further from the gap, is left out.", "Holes, at a point near k = (0.16, −0.26, 0.37): the conductivity mass is 0.98, and α uses ⟨√m⟩² = 1.0. Summed over the polar modes, α is 0.57, and with a mean phonon of 19 meV the length √(ħ/2mω) is 14.0 Å. The polaron is bound by 11.0 meV, and its mass is 1.1. None of these numbers for the holes counts as a value, since in r²SCAN+rVV10 another valley at a point near k = (−0.24, 0.19, 0.36), or a flat stretch of the band, lies within 0.05 eV of their edge, and the model leaves that out."]}, "run_times": {"this_property": ["r²SCAN+rVV10 finite-difference Γ-point phonons with their ground state (8 atoms, 90 k-points): 5.5 min on 16 vCPUs (Intel Xeon).", "r²SCAN DFPT permittivity and Born charges with their ground state (8 atoms, 90 k-points, further k-points of its own for the field's response): 62 s on 16 vCPUs (Intel Xeon).", "r²SCAN+rVV10 single point with band energies, 2 runs (8 atoms, 48 k-points, bands at 393 k-points): 34 to 39 s each on 16 vCPUs (Intel Xeon).", "r²SCAN+rVV10 single point with band energies, 5 runs (8 atoms, 48 k-points): from 21 s (bands at 1 k-point) to 45 s (bands at 37 k-points) on 4 vCPUs (Intel Xeon), summing to 2.7 min.", "Together these used 2.3 vCPU-hours."]}}